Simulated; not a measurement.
{"material": "amorphous SiO₂/largely crystalline HfO₂ with an oxide layer of 50% Ga and 50% Li", "family": "dipole layers between amorphous silica and largely crystalline hafnia", "design": {"dopant": "Li", "codopant": "Ga", "share": 50}, "added_cations_1e14_per_cm2": {"Ga": 3.63, "Li": 3.63}, "method": "Learned potentials made this structure. NEP89 quenched the two films, and PET-MAD relaxed them, and then, with every mass set to 25 u, melted the middle of the stack at 5000 K, held it at 3200 K for 4.5 ps, cooled it to 1400 K in 9 ps and then to 100 K, and relaxed it. r²SCAN at 500 eV (PAW, Γ point, dipole correction) then relaxed it for up to 12 steps, towards 0.12 eV/Å. Atoms tagged 0 stayed where the potentials put them, and those tagged 2 moved as one body. The undoped stacks' and crystalline oxides' values were calculated beforehand in the DFT code, with the same PAW files. A threshold shift is the vacuum step of a blank, which is the same stack with a layer of HfO₂, less this stack's.", "check_against_measurements": "This method missed its check: for six elements, differences between mean shifts were 0.32 V off, where 0.25 was allowed and predicting no change gives 0.44. That supports a large change's direction, and not its size. The other quantities are unchecked. No measured shift was compared for Ga. No measured shift was compared for Li.", "limits": "There is no silicon channel, gate metal or fixed charge, and the layer was put at the interface by hand. The potentials have no explicit long-range electrostatics. PET-MAD's energies favour large dipoles more than r²SCAN's do, so it probably exaggerates differences between layers. The slab's free faces can set its gap. The melt's height is fixed by an assumed volume for each oxide, which the added thickness mostly repeats.", "note": "This is one small glass. Its step scatters from glass to glass by 0.6 to 1.2 V, depending on the layer, so only the mean of many is a prediction. A state's shares are as the DFT code divides it among the atoms, and another division would give other shares.", "zero_of_the_shifts": "The blank only adds HfO₂ to HfO₂, which should shift nothing, yet its vacuum step lies 0.26 ± 0.05 V from that of the stack with no layer, for an unknown cause. So the zero of these shifts is unsure by about that much, and those from the blank were mostly more negative than the measured ones.", "threshold_shift_of_all_cells_V": {"mean": -0.603, "standard_error": 0.082, "cells": 127, "mean_from_the_stack_with_no_layer": -0.336}, "r2SCAN": {"vacuum_step_hafnia_less_silica_eV": -2.17, "slab_gap_eV": 3.65, "highest_filled_state_shares": {"O": 0.93, "Si": 0.04, "Hf": 0.0, "Li": 0.03, "Ga": 0.0}, "lowest_empty_state_shares": {"O": 0.42, "Si": 0.0, "Hf": 0.57, "Li": 0.0, "Ga": 0.01}, "threshold_shift_V": 0.894, "largest_force_left_eV_per_angstrom": 0.108, "dopants": {"Ga": {"effective_coordination_number": 3.85, "oxygen_bond_angstrom": 1.846, "share_of_its_oxygens_on_Si": 0.58, "share_of_its_oxygens_on_Hf": 0.33}, "Li": {"effective_coordination_number": 2.78, "oxygen_bond_angstrom": 1.941, "share_of_its_oxygens_on_Si": 0.73, "share_of_its_oxygens_on_Hf": 0.45}}, "Si_O_Si_bridges": 39, "oxygens_on_one_Si": 18, "O_O_bonds": 0}, "structure_from_the_learned_potentials": {"cell_angstrom": [10.5, 10.5, 28.0], "elements": "O O O O O O Si O Si Si Si O O O O O Si Si Si O O O O O O Si Si Si O O O Si O O O O Si O O O O Si O O O O Si Si O O Si Si O O Si O O O O O Si Si Si Si O O O Si O O O Si O O Hf O O Hf Hf Hf O O O Hf O O O O Hf O O O Hf O O Hf O O O O Hf O Hf O O Hf O O O O O O Hf Hf Hf O Hf Hf O O O Hf Hf O Hf O O O Hf O Hf O O O O O O O O Hf Hf O O Hf Li O O O Ga Li Li O O Ga O O Li O Ga Ga", "tags": "0100011001001011101011011001110111101000011011110111000011000001101010102222111211211221221221212221112212222111221111111222111212112121212222111111111111111111", "positions_angstrom": [[2.609, 7.785, 8.207], [7.82, 4.725, 11.541], [5.663, 5.964, 8.424], [4.306, 8.141, 6.258], [8.296, 1.01, 6.095], [2.287, 4.154, 17.043], [0.038, 5.978, 18.149], [8.242, 5.737, 7.419], [5.286, 4.387, 8.357], [6.7, 7.765, 14.422], [10.488, 8.053, 6.372], [6.395, 3.799, 7.348], [4.153, 2.782, 11.84], [2.153, 3.563, 5.638], [5.387, 3.798, 9.824], [1.002, 9.847, 9.557], [1.948, 1.845, 14.609], [8.825, 5.439, 5.932], [1.258, 8.277, 9.061], [3.838, 4.085, 7.695], [4.661, 1.227, 9.927], [3.073, 1.224, 15.617], [0.274, 1.742, 5.928], [6.82, 2.087, 11.158], [7.916, 1.241, 15.458], [6.728, 1.001, 6.425], [0.624, 3.317, 6.173], [1.158, 9.668, 13.804], [7.847, 6.643, 9.674], [9.212, 0.603, 10.614], [6.477, 1.127, 8.053], [5.704, 0.249, 9.177], [7.469, 3.603, 17.006], [7.924, 0.425, 12.768], [6.776, 10.193, 10.281], [6.797, 8.0, 7.442], [0.587, 3.758, 9.374], [1.538, 8.068, 5.854], [9.853, 0.628, 8.123], [2.889, 5.972, 6.183], [6.051, 10.086, 6.001], [0.424, 7.455, 11.903], [0.662, 2.103, 9.842], [4.785, 4.361, 5.278], [1.647, 0.685, 13.45], [1.876, 4.277, 10.12], [7.703, 0.708, 11.196], [10.463, 0.647, 9.587], [9.567, 6.902, 5.634], [9.751, 4.615, 9.812], [7.172, 0.412, 14.205], [8.745, 5.649, 10.624], [9.976, 4.324, 5.603], [4.895, 9.647, 8.323], [7.15, 6.618, 8.236], [6.222, 2.207, 5.441], [9.543, 6.798, 11.464], [1.341, 7.468, 10.488], [7.487, 4.775, 5.169], [0.604, 3.731, 7.727], [3.409, 4.463, 6.161], [5.507, 8.925, 7.004], [6.265, 3.812, 5.728], [5.291, 2.494, 10.762], [5.826, 1.29, 14.196], [0.049, 7.833, 8.024], [7.429, 7.071, 15.726], [2.859, 7.511, 6.623], [5.132, 8.023, 14.315], [9.984, 9.557, 6.023], [7.324, 9.316, 14.567], [9.77, 0.587, 6.516], [8.854, 3.589, 20.817], [1.861, 8.84, 20.824], [7.104, 10.254, 21.302], [3.604, 1.194, 22.831], [0.23, 4.594, 19.09], [7.543, 0.959, 17.577], [2.136, 3.252, 18.72], [5.356, 2.341, 22.405], [1.057, 6.517, 13.027], [9.407, 1.863, 17.818], [3.609, 8.886, 22.782], [0.272, 0.422, 16.87], [0.173, 9.71, 15.097], [1.857, 6.118, 21.014], [7.107, 6.445, 22.826], [10.266, 7.333, 19.03], [7.105, 5.004, 21.3], [1.856, 3.591, 20.819], [0.107, 9.884, 19.126], [5.359, 3.587, 20.818], [3.605, 10.253, 21.305], [7.05, 10.018, 19.026], [8.855, 8.838, 20.82], [6.955, 5.86, 17.225], [0.107, 6.445, 22.828], [5.354, 0.867, 21.016], [7.106, 1.196, 22.826], [9.166, 5.495, 17.449], [1.72, 8.468, 18.744], [5.23, 6.88, 17.306], [8.855, 2.342, 22.402], [3.607, 3.636, 22.776], [7.226, 7.466, 18.578], [1.858, 7.59, 22.406], [1.856, 0.868, 21.016], [0.105, 1.196, 22.829], [3.608, 6.443, 22.827], [5.474, 4.242, 13.951], [3.439, 7.384, 18.82], [3.705, 4.69, 19.172], [0.106, 10.255, 21.304], [3.606, 5.004, 21.3], [8.75, 8.734, 18.794], [7.209, 2.22, 19.157], [5.519, 3.293, 18.616], [3.441, 5.782, 17.33], [7.031, 4.832, 19.161], [0.527, 1.907, 15.46], [7.16, 6.826, 13.216], [5.357, 7.59, 22.402], [1.856, 2.341, 22.404], [0.105, 8.886, 22.78], [5.192, 8.43, 18.634], [3.623, 9.907, 19.184], [5.206, 4.445, 16.879], [8.856, 0.865, 21.014], [3.553, 0.65, 17.458], [5.354, 8.839, 20.817], [6.288, 2.975, 15.311], [3.856, 2.161, 18.844], [5.357, 6.116, 21.012], [5.628, 1.643, 17.113], [7.103, 8.887, 22.776], [2.396, 3.238, 13.96], [7.106, 3.638, 22.778], [8.897, 9.834, 17.111], [0.103, 3.638, 22.775], [0.106, 5.006, 21.301], [8.856, 7.59, 22.405], [8.857, 6.117, 21.014], [1.635, 1.473, 17.981], [8.712, 3.594, 18.629], [9.315, 2.691, 14.958], [3.158, 6.743, 15.547], [3.557, 5.73, 12.554], [0.399, 8.974, 12.52], [3.858, 8.528, 15.472], [2.408, 2.623, 10.89], [2.534, 5.754, 10.915], [7.885, 3.818, 14.413], [1.929, 9.592, 17.123], [2.695, 6.771, 13.751], [4.679, 9.443, 16.871], [1.408, 6.575, 17.542], [9.009, 8.874, 15.388], [2.53, 8.755, 14.097], [7.16, 5.001, 13.191], [3.827, 4.031, 13.142]]}, "structure_after_r2SCAN": {"cell_angstrom": [10.5, 10.5, 28.0], "elements": "O O O O O O Si O Si Si Si O O O O O Si Si Si O O O O O O Si Si Si O O O Si O O O O Si O O O O Si O O O O Si Si O O Si Si O O Si O O O O O Si Si Si Si O O O Si O O O Si O O Hf O O Hf Hf Hf O O O Hf O O O O Hf O O O Hf O O Hf O O O O Hf O Hf O O Hf O O O O O O Hf Hf Hf O Hf Hf O O O Hf Hf O Hf O O O Hf O Hf O O O O O O O O Hf Hf O O Hf Li O O O Ga Li Li O O Ga O O Li O Ga Ga", "tags": "0100011001001011101011011001110111101000011011110111000011000001101010102222111211211221221221212221112212222111221111111222111212112121212222111111111111111111", "positions_angstrom": [[2.609, 7.785, 8.207], [7.9, 4.647, 11.522], [5.663, 5.964, 8.424], [4.306, 8.141, 6.258], [8.296, 1.01, 6.095], [2.422, 3.914, 17.019], [0.148, 5.746, 18.128], [8.242, 5.737, 7.419], [5.286, 4.387, 8.357], [6.812, 7.6, 14.431], [10.488, 8.053, 6.372], [6.395, 3.799, 7.348], [4.197, 2.741, 11.827], [2.153, 3.563, 5.638], [5.432, 3.767, 9.815], [1.022, 9.833, 9.548], [2.072, 1.706, 14.632], [8.825, 5.439, 5.932], [1.263, 8.263, 9.054], [3.838, 4.085, 7.695], [4.693, 1.2, 9.934], [3.176, 1.029, 15.628], [0.274, 1.742, 5.928], [6.857, 2.026, 11.178], [8.032, 1.057, 15.427], [6.728, 1.001, 6.425], [0.624, 3.317, 6.173], [1.278, 9.557, 13.775], [7.84, 6.613, 9.682], [9.255, 0.586, 10.618], [6.477, 1.127, 8.053], [5.726, 0.23, 9.168], [7.593, 3.373, 16.972], [7.949, 0.259, 12.73], [6.817, 10.15, 10.239], [6.797, 8.0, 7.442], [0.624, 3.747, 9.365], [1.538, 8.068, 5.854], [9.853, 0.628, 8.123], [2.889, 5.972, 6.183], [6.051, 10.086, 6.001], [0.462, 7.398, 11.873], [0.696, 2.089, 9.829], [4.785, 4.361, 5.278], [1.775, 0.572, 13.449], [1.934, 4.248, 10.092], [7.739, 0.642, 11.176], [10.491, 0.637, 9.573], [9.567, 6.902, 5.634], [9.808, 4.628, 9.801], [7.254, 0.24, 14.188], [8.774, 5.627, 10.608], [9.976, 4.324, 5.603], [4.895, 9.647, 8.323], [7.15, 6.618, 8.236], [6.222, 2.207, 5.441], [9.558, 6.794, 11.441], [1.369, 7.423, 10.464], [7.487, 4.775, 5.169], [0.604, 3.731, 7.727], [3.409, 4.463, 6.161], [5.507, 8.925, 7.004], [6.265, 3.812, 5.728], [5.341, 2.462, 10.753], [5.91, 1.123, 14.208], [0.049, 7.833, 8.024], [7.545, 6.894, 15.731], [2.859, 7.511, 6.623], [5.242, 7.831, 14.347], [9.984, 9.557, 6.023], [7.422, 9.153, 14.576], [9.77, 0.587, 6.516], [8.967, 3.334, 20.79], [1.974, 8.585, 20.797], [7.218, 9.999, 21.276], [3.718, 0.939, 22.805], [0.345, 4.364, 19.066], [7.65, 0.734, 17.532], [2.256, 3.022, 18.695], [5.469, 2.086, 22.378], [1.061, 6.443, 13.007], [9.52, 1.635, 17.798], [3.723, 8.63, 22.756], [0.395, 0.23, 16.847], [0.298, 9.566, 15.073], [1.971, 5.864, 20.988], [7.22, 6.19, 22.8], [10.365, 7.098, 19.002], [7.219, 4.749, 21.274], [1.97, 3.336, 20.793], [0.222, 9.644, 19.103], [5.472, 3.332, 20.792], [3.719, 9.998, 21.279], [7.176, 9.791, 19.008], [8.969, 8.583, 20.794], [7.077, 5.651, 17.207], [0.221, 6.19, 22.802], [5.468, 0.612, 20.99], [7.22, 0.94, 22.8], [9.28, 5.263, 17.423], [1.839, 8.236, 18.715], [5.346, 6.647, 17.288], [8.968, 2.087, 22.376], [3.721, 3.381, 22.75], [7.348, 7.233, 18.562], [1.972, 7.334, 22.38], [1.97, 0.613, 20.989], [0.219, 0.941, 22.803], [3.721, 6.188, 22.801], [5.574, 4.121, 13.959], [3.554, 7.155, 18.789], [3.811, 4.464, 19.148], [0.22, 10.0, 21.278], [3.72, 4.749, 21.274], [8.864, 8.513, 18.759], [7.328, 1.99, 19.117], [5.63, 3.058, 18.591], [3.555, 5.557, 17.294], [7.139, 4.593, 19.135], [0.647, 1.75, 15.475], [7.285, 6.682, 13.22], [5.47, 7.336, 22.376], [1.97, 2.086, 22.378], [0.219, 8.631, 22.754], [5.304, 8.191, 18.609], [3.734, 9.666, 19.168], [5.321, 4.215, 16.858], [8.969, 0.61, 20.988], [3.684, 0.434, 17.45], [5.468, 8.584, 20.791], [6.394, 2.813, 15.285], [3.972, 1.934, 18.835], [5.47, 5.861, 20.986], [5.74, 1.423, 17.095], [7.217, 8.632, 22.75], [2.529, 3.113, 14.029], [7.22, 3.383, 22.752], [9.022, 9.614, 17.08], [0.217, 3.382, 22.749], [0.219, 4.75, 21.275], [8.97, 7.336, 22.379], [8.97, 5.862, 20.988], [1.762, 1.237, 17.982], [8.824, 3.357, 18.595], [9.445, 2.548, 14.91], [3.217, 6.578, 15.539], [3.582, 5.623, 12.57], [0.495, 8.916, 12.492], [3.94, 8.354, 15.454], [2.484, 2.588, 10.807], [2.634, 5.707, 10.872], [7.982, 3.641, 14.384], [2.056, 9.355, 17.095], [2.692, 6.64, 13.754], [4.8, 9.224, 16.864], [1.524, 6.334, 17.538], [9.137, 8.709, 15.344], [2.629, 8.615, 14.07], [7.267, 4.859, 13.187], [3.912, 3.943, 13.165]]}, "run_times": ["melt and quench of 2 cells with the learned potential PET-MAD, 64 runs (160 atoms): 3,092 to 6,317 s each on 4 vCPUs (AMD EPYC, Intel Xeon).", "r²SCAN relaxation, 128 runs (160 atoms): 94 to 675 s each on 16 vCPUs (AMD EPYC, Intel Xeon).", "HSE06 single point, 4 runs (160 atoms): 408 to 799 s each on 16 vCPUs (AMD EPYC, Intel Xeon)."]}